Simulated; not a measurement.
{"material": "amorphous BaSiO₃ on Si", "family": "amorphous insulators on silicon, germanium and other cubic channels", "design": {"channel": "Si", "host": "Ba", "guest": "Si", "share": 0.5, "nitrogen": 0}, "what": "one periodic stack of amorphous BaSiO₃ and Si(001), with two interfaces", "formula": "Ba23O85Si111", "method": "A stack is periodic, with two abrupt interfaces on Si(001), and has no native oxide, interlayer, hydrogen or fixed charge. The insulator has just enough extra anions to take the electrons of the faces' cut bonds. The insulator was melted and quenched between the faces by the learned potential PET-MAD, with every mass set to 25 u, under restraints that keep the channel whole, its back bonds free of anions, the anions apart and the film unpolarised. Then r²SCAN relaxed it for up to about eight steps at one k-point, with the channel's inner planes held, and lined up the two sides by the potentials at their atoms. The insulator's edges are medians over 6 cells of the glass alone, which PET-MAD quenched and r²SCAN relaxed. They are from PBE0 with 1/ε∞ of exact exchange, in one snapshot of PET-MAD's zero-point and 300 K vibrations. The channel's edges are HSE06's at r²SCAN's lattice, with the valence edge raised as spin–orbit coupling raises r²SCAN's. The code is our DFT code, but for the channel's lattice and spin–orbit shift and the glass's ε∞, which are VASP's.", "check_against_measurements": {"summary": "This method failed its check, against internal photoemission from one group on 12 channels and photoemission from seven groups on silicon. Between channels, a change in the insulator's conduction edge over the channel's valence edge was 0.68 eV off (root mean square), where 0.5 was allowed and predicting no change gives 0.70. A change of insulator was 0.69 eV off for electrons, against 0.64, and 0.87 for holes, against 0.92. Without silica, both were about twice as far off as predicting no change. Against internal photoemission, the conduction edges of insulators other than silica lay 0.5 eV too low on silicon, on average, and 0.5 eV too high on germanium. Barriers for holes were 0.7 eV too high on average, and Al₂O₃'s and HfO₂'s on silicon 0.9 to 2.3 eV too high. Nine of the alloy channels weren't compared, SiGe among them. The channel's gap, which the barrier for electrons subtracts, is unchecked, as are the density, the permittivity and the bonds.", "properties": {}}, "caveats": ["The potential feels no long-range field, and it sets where the ions near the interface end up, and so the interface's dipole. Melting eight pairs again in r²SCAN moved their mean barriers by up to 0.7 eV, and the standard errors leave that out.", "A stack has a gap if r²SCAN gives it over 0.3 eV at its one k-point. The others are averaged in, and the mean is unsound if they are the majority.", "By our own rule, a cell is partly crystallised if its cations' strongest Bragg peak is over half a perfect crystal's. Glassy ones have 0.15 to 0.4 of it, and some lie between.", "The hybrid's gaps of these glasses can miss those of real films by about 2 eV either way. Silica's is 9.9 eV against a measured 8.9 (Afanas'ev and Stesmans, 2000)."], "against_photoemission": "This very pair wasn't compared. In the check's Si₀.₆Hf₀.₄O₂ on Si, the insulator's conduction edge over the channel's valence edge is 0.28 eV above one group's measured value, and the barrier for holes is 1.22 eV above one group's measured value. In the check's SiO₂ on Si, the insulator's conduction edge over the channel's valence edge is 0.11 eV below the median of 3 series of measurements (whose values span 0.2 eV), and the barrier for holes is 1.13 eV above the median of 5 series of measurements (whose values span 0.5 eV). This design may miss by another amount.", "this_stack": {"electron_barrier_ev": 0.72, "hole_barrier_ev": 5.066, "r2scan_gap_at_one_k_point_ev": 0.957}, "mean_of_all_stacks": {"electron_barrier_ev": 1.823, "hole_barrier_ev": 3.963, "percent_with_a_gap": 80.0}, "partly_crystallised": false, "strongest_bragg_peak_of_the_cations": 0.177, "mean_atom_of_the_channel_faces": {"bonds_to_insulator_anions": 2.125, "bonds_to_insulator_cations": 0.0, "bonds_along_the_face": 0.0, "share_with_under_four_bonds": 0.0}, "largest_force_left_ev_angstrom": 0.105, "quench_ps": 13.8, "structure_from_learned_potential": {"lattice_angstrom": [[10.88, 0.0, 0.0], [0.0, 10.88, 0.0], [0.0, 0.0, 35.959]], "sites_fractional": [["Si", 0.9814, 0.9798, 0.3824], ["Si", 0.2687, 0.2672, 0.3744], ["Si", 0.001, 0.478, 0.38], ["Si", 0.2594, 0.7732, 0.3788], ["Si", 0.4893, 0.946, 0.394], ["Si", 0.7696, 0.2887, 0.374], ["Si", 0.4819, 0.4697, 0.375], ["Si", 0.7812, 0.764, 0.3766], ["Si", 0.1295, 0.3751, 0.3375], ["Si", 0.3811, 0.1211, 0.3405], ["Si", 0.1228, 0.8811, 0.3405], ["Si", 0.3779, 0.6313, 0.3431], ["Si", 0.6255, 0.3794, 0.3354], ["Si", 0.8725, 0.1236, 0.3442], ["Si", 0.6234, 0.8766, 0.3443], ["Si", 0.8918, 0.6242, 0.341], ["Si", 0.9987, 0.2467, 0.3033], ["Si", 0.251, 0.0041, 0.3028], ["Si", 0.005, 0.7525, 0.3021], ["Si", 0.2541, 0.5059, 0.3027], ["Si", 0.4989, 0.2458, 0.3016], ["Si", 0.7468, 0.0014, 0.3047], ["Si", 0.5036, 0.7513, 0.304], ["Si", 0.7565, 0.5085, 0.3021], ["Si", 0.125, 0.125, 0.2647], ["Si", 0.375, 0.375, 0.2647], ["Si", 0.125, 0.625, 0.2647], ["Si", 0.375, 0.875, 0.2647], ["Si", 0.625, 0.125, 0.2647], ["Si", 0.875, 0.375, 0.2647], ["Si", 0.625, 0.625, 0.2647], ["Si", 0.875, 0.875, 0.2647], ["Si", 0.0, 0.0, 0.2269], ["Si", 0.25, 0.25, 0.2269], ["Si", 0.0, 0.5, 0.2269], ["Si", 0.25, 0.75, 0.2269], ["Si", 0.5, 0.0, 0.2269], ["Si", 0.75, 0.25, 0.2269], ["Si", 0.5, 0.5, 0.2269], ["Si", 0.75, 0.75, 0.2269], ["Si", 0.125, 0.375, 0.1891], ["Si", 0.375, 0.125, 0.1891], ["Si", 0.125, 0.875, 0.1891], ["Si", 0.375, 0.625, 0.1891], ["Si", 0.625, 0.375, 0.1891], ["Si", 0.875, 0.125, 0.1891], ["Si", 0.625, 0.875, 0.1891], ["Si", 0.875, 0.625, 0.1891], ["Si", 0.0, 0.25, 0.1513], ["Si", 0.25, 0.0, 0.1513], ["Si", 0.0, 0.75, 0.1513], ["Si", 0.25, 0.5, 0.1513], ["Si", 0.5, 0.25, 0.1513], ["Si", 0.75, 0.0, 0.1513], ["Si", 0.5, 0.75, 0.1513], ["Si", 0.75, 0.5, 0.1513], ["Si", 0.125, 0.125, 0.1135], ["Si", 0.375, 0.375, 0.1135], ["Si", 0.125, 0.625, 0.1135], ["Si", 0.375, 0.875, 0.1135], ["Si", 0.625, 0.125, 0.1135], ["Si", 0.875, 0.375, 0.1135], ["Si", 0.625, 0.625, 0.1135], ["Si", 0.875, 0.875, 0.1135], ["Si", 0.0018, 0.9966, 0.0749], ["Si", 0.2497, 0.251, 0.0756], ["Si", 0.0009, 0.5025, 0.0758], ["Si", 0.2411, 0.7549, 0.0757], ["Si", 0.5046, 0.9973, 0.0754], ["Si", 0.7497, 0.2471, 0.074], ["Si", 0.5048, 0.4986, 0.0755], ["Si", 0.7462, 0.7503, 0.075], ["Si", 0.127, 0.3787, 0.0372], ["Si", 0.3793, 0.1244, 0.0399], ["Si", 0.1173, 0.8711, 0.0338], ["Si", 0.3774, 0.634, 0.0424], ["Si", 0.625, 0.374, 0.0348], ["Si", 0.8776, 0.1171, 0.0366], ["Si", 0.6207, 0.871, 0.0343], ["Si", 0.8803, 0.6322, 0.04], ["Si", 0.9818, 0.2686, 0.0007], ["Si", 0.2653, 0.9952, 0.0017], ["Si", 0.9961, 0.7939, 0.9802], ["Si", 0.2816, 0.4932, 0.0053], ["Si", 0.4764, 0.2644, 0.999], ["Si", 0.7681, 0.9748, 0.9981], ["Si", 0.4581, 0.7731, 0.9992], ["Si", 0.7798, 0.4854, 0.0038], ["O", 0.1631, 0.9485, 0.5108], ["Si", 0.5138, 0.7985, 0.4669], ["Ba", 0.0028, 0.2699, 0.4497], ["O", 0.6094, 0.6815, 0.4737], ["Ba", 0.2812, 0.5219, 0.4544], ["Ba", 0.2735, 0.947, 0.9101], ["O", 0.5745, 0.315, 0.4753], ["O", 0.0181, 0.2776, 0.536], ["O", 0.391, 0.4661, 0.7088], ["Ba", 0.6511, 0.4659, 0.888], ["Si", 0.3705, 0.6175, 0.9342], ["O", 0.7403, 0.4849, 0.4583], ["O", 0.725, 0.0329, 0.9597], ["O", 0.3756, 0.7536, 0.4715], ["O", 0.2664, 0.5541, 0.9627], ["O", 0.2409, 0.8461, 0.8354], ["O", 0.8076, 0.2612, 0.8566], ["O", 0.7892, 0.6874, 0.6434], ["O", 0.4976, 0.0062, 0.9141], ["Si", 0.8828, 0.5771, 0.935], ["Ba", 0.3049, 0.6137, 0.6561], ["O", 0.0666, 0.9844, 0.8655], ["Si", 0.1269, 0.0049, 0.5512], ["Ba", 0.286, 0.0746, 0.4561], ["O", 0.4359, 0.5166, 0.9086], ["O", 0.3769, 0.5556, 0.5844], ["O", 0.9784, 0.0413, 0.553], ["O", 0.6285, 0.7063, 0.8404], ["Si", 0.2399, 0.2477, 0.7184], ["O", 0.001, 0.8202, 0.8165], ["Si", 0.9856, 0.6811, 0.7985], ["O", 0.0792, 0.59, 0.8183], ["O", 0.9609, 0.9933, 0.7381], ["O", 0.2981, 0.7097, 0.9069], ["Ba", 0.8285, 0.0059, 0.8023], ["O", 0.5394, 0.0526, 0.6272], ["Si", 0.9078, 0.1726, 0.5429], ["O", 0.3734, 0.3766, 0.994], ["O", 0.2139, 0.2821, 0.4943], ["O", 0.8227, 0.6679, 0.9047], ["Ba", 0.6662, 0.0811, 0.4599], ["O", 0.55, 0.6175, 0.6279], ["O", 0.7052, 0.2824, 0.4165], ["Si", 0.6327, 0.947, 0.6382], ["Ba", 0.8149, 0.8285, 0.7097], ["O", 0.0546, 0.4919, 0.4214], ["O", 0.1745, 0.8713, 0.7389], ["Ba", 0.4239, 0.2077, 0.8184], ["O", 0.1729, 0.1242, 0.7332], ["O", 0.5448, 0.4799, 0.4174], ["O", 0.1931, 0.7107, 0.4136], ["O", 0.8879, 0.3745, 0.3852], ["O", 0.9648, 0.4802, 0.9111], ["O", 0.6041, 0.5986, 0.5563], ["O", 0.7448, 0.6795, 0.4128], ["Si", 0.4898, 0.1517, 0.9144], ["Si", 0.5389, 0.4733, 0.783], ["O", 0.7634, 0.5246, 0.9591], ["Ba", 0.3731, 0.2208, 0.6219], ["O", 0.5432, 0.42, 0.8238], ["O", 0.764, 0.0275, 0.8743], ["O", 0.847, 0.693, 0.4814], ["O", 0.5487, 0.8986, 0.4994], ["Ba", 0.7265, 0.2285, 0.6396], ["Ba", 0.9756, 0.3997, 0.8464], ["O", 0.0067, 0.6973, 0.7529], ["O", 0.0952, 0.7296, 0.6835], ["O", 0.2272, 0.0783, 0.9667], ["Ba", 0.0631, 0.7158, 0.8889], ["Si", 0.6341, 0.3894, 0.4419], ["O", 0.7632, 0.9944, 0.653], ["O", 0.878, 0.8695, 0.3938], ["O", 0.233, 0.6273, 0.7342], ["Ba", 0.665, 0.8479, 0.9134], ["O", 0.4756, 0.696, 0.9591], ["Si", 0.7025, 0.1565, 0.8617], ["O", 0.2338, 0.2699, 0.6752], ["Ba", 0.0078, 0.7682, 0.6193], ["Ba", 0.2297, 0.3064, 0.9373], ["O", 0.3861, 0.2361, 0.7329], ["Ba", 0.7195, 0.7902, 0.5358], ["Si", 0.2933, 0.4938, 0.7432], ["O", 0.0208, 0.2395, 0.9588], ["O", 0.1526, 0.59, 0.5991], ["Si", 0.5275, 0.5337, 0.589], ["O", 0.0324, 0.0208, 0.4228], ["O", 0.5572, 0.3902, 0.5932], ["O", 0.4859, 0.0756, 0.4156], ["O", 0.8187, 0.222, 0.5748], ["O", 0.3671, 0.3788, 0.3862], ["O", 0.1997, 0.376, 0.7437], ["O", 0.8755, 0.3729, 0.9992], ["Ba", 0.3393, 0.7969, 0.5411], ["O", 0.5568, 0.8575, 0.427], ["O", 0.6475, 0.8394, 0.6031], ["Si", 0.4808, 0.3386, 0.7144], ["O", 0.3492, 0.8883, 0.3929], ["O", 0.606, 0.2175, 0.8924], ["O", 0.2025, 0.2295, 0.4125], ["O", 0.227, 0.5879, 0.5264], ["O", 0.3603, 0.8821, 0.9868], ["O", 0.2253, 0.375, 0.5653], ["Si", 0.2348, 0.5273, 0.5668], ["Si", 0.6517, 0.7259, 0.6354], ["O", 0.1624, 0.9094, 0.5834], ["O", 0.2041, 0.1388, 0.5568], ["Si", 0.1258, 0.7347, 0.727], ["O", 0.5931, 0.8249, 0.6666], ["O", 0.5409, 0.3024, 0.6765], ["O", 0.6196, 0.5956, 0.7757], ["O", 0.8588, 0.8584, 0.9838], ["O", 0.8441, 0.6311, 0.8065], ["O", 0.4879, 0.2204, 0.9554], ["O", 0.7252, 0.8143, 0.7766], ["O", 0.0629, 0.8622, 0.9457], ["Si", 0.1691, 0.2716, 0.5363], ["Ba", 0.9364, 0.0598, 0.9242], ["O", 0.3662, 0.1902, 0.8909], ["Si", 0.7411, 0.6372, 0.4557], ["Si", 0.1162, 0.9196, 0.8286], ["Ba", 0.3842, 0.6617, 0.8404], ["O", 0.63, 0.1302, 0.8228], ["O", 0.8376, 0.165, 0.5032], ["Si", 0.102, 0.0025, 0.749], ["Si", 0.7013, 0.6944, 0.8017], ["Ba", 0.7008, 0.3826, 0.5332], ["O", 0.1177, 0.0199, 0.7944], ["Ba", 0.0439, 0.8021, 0.4586], ["O", 0.9772, 0.6519, 0.9629], ["O", 0.3845, 0.5054, 0.779], ["O", 0.5691, 0.3755, 0.7497]]}, "structure_after_r2scan": {"lattice_angstrom": [[10.88, 0.0, 0.0], [0.0, 10.88, 0.0], [0.0, 0.0, 35.959]], "sites_fractional": [["Si", 0.9822, 0.9774, 0.3806], ["Si", 0.2676, 0.2642, 0.3745], ["Si", 0.9938, 0.4789, 0.3792], ["Si", 0.2576, 0.7645, 0.378], ["Si", 0.4776, 0.949, 0.3912], ["Si", 0.7672, 0.2836, 0.3719], ["Si", 0.4834, 0.4651, 0.3734], ["Si", 0.7818, 0.7593, 0.3774], ["Si", 0.1279, 0.3746, 0.3385], ["Si", 0.3834, 0.1086, 0.3436], ["Si", 0.1231, 0.8768, 0.3398], ["Si", 0.3797, 0.6281, 0.3424], ["Si", 0.6232, 0.3733, 0.3336], ["Si", 0.8729, 0.1208, 0.343], ["Si", 0.6232, 0.8706, 0.3463], ["Si", 0.8883, 0.6228, 0.3404], ["Si", 0.9987, 0.2477, 0.303], ["Si", 0.2511, 0.004, 0.3028], ["Si", 0.0029, 0.7511, 0.3016], ["Si", 0.2527, 0.504, 0.3027], ["Si", 0.4918, 0.2387, 0.3018], ["Si", 0.7446, 0.9967, 0.3048], ["Si", 0.5038, 0.751, 0.3038], ["Si", 0.7545, 0.506, 0.3015], ["Si", 0.125, 0.125, 0.2647], ["Si", 0.375, 0.375, 0.2647], ["Si", 0.125, 0.625, 0.2647], ["Si", 0.375, 0.875, 0.2647], ["Si", 0.625, 0.125, 0.2647], ["Si", 0.875, 0.375, 0.2647], ["Si", 0.625, 0.625, 0.2647], ["Si", 0.875, 0.875, 0.2647], ["Si", 0.0, 0.0, 0.2269], ["Si", 0.25, 0.25, 0.2269], ["Si", 0.0, 0.5, 0.2269], ["Si", 0.25, 0.75, 0.2269], ["Si", 0.5, 0.0, 0.2269], ["Si", 0.75, 0.25, 0.2269], ["Si", 0.5, 0.5, 0.2269], ["Si", 0.75, 0.75, 0.2269], ["Si", 0.125, 0.375, 0.1891], ["Si", 0.375, 0.125, 0.1891], ["Si", 0.125, 0.875, 0.1891], ["Si", 0.375, 0.625, 0.1891], ["Si", 0.625, 0.375, 0.1891], ["Si", 0.875, 0.125, 0.1891], ["Si", 0.625, 0.875, 0.1891], ["Si", 0.875, 0.625, 0.1891], ["Si", 0.0, 0.25, 0.1513], ["Si", 0.25, 0.0, 0.1513], ["Si", 0.0, 0.75, 0.1513], ["Si", 0.25, 0.5, 0.1513], ["Si", 0.5, 0.25, 0.1513], ["Si", 0.75, 0.0, 0.1513], ["Si", 0.5, 0.75, 0.1513], ["Si", 0.75, 0.5, 0.1513], ["Si", 0.125, 0.125, 0.1135], ["Si", 0.375, 0.375, 0.1135], ["Si", 0.125, 0.625, 0.1135], ["Si", 0.375, 0.875, 0.1135], ["Si", 0.625, 0.125, 0.1135], ["Si", 0.875, 0.375, 0.1135], ["Si", 0.625, 0.625, 0.1135], ["Si", 0.875, 0.875, 0.1135], ["Si", 0.0029, 0.9973, 0.0752], ["Si", 0.2491, 0.252, 0.0753], ["Si", 0.9981, 0.5045, 0.0753], ["Si", 0.2407, 0.7564, 0.0763], ["Si", 0.504, 0.9975, 0.0756], ["Si", 0.7501, 0.2479, 0.0745], ["Si", 0.5047, 0.498, 0.076], ["Si", 0.749, 0.747, 0.0752], ["Si", 0.1251, 0.3807, 0.0366], ["Si", 0.3806, 0.126, 0.0399], ["Si", 0.1201, 0.8734, 0.0343], ["Si", 0.3774, 0.6348, 0.0434], ["Si", 0.6267, 0.3752, 0.0354], ["Si", 0.879, 0.1207, 0.0373], ["Si", 0.6217, 0.8688, 0.0356], ["Si", 0.886, 0.6397, 0.0372], ["Si", 0.9781, 0.2728, 0.9996], ["Si", 0.2659, 0.995, 0.003], ["Si", 0.9927, 0.7814, 0.9854], ["Si", 0.2832, 0.4947, 0.006], ["Si", 0.4793, 0.266, 0.0], ["Si", 0.768, 0.9771, 0.0007], ["Si", 0.4582, 0.773, 0.0005], ["Si", 0.778, 0.4887, 0.0045], ["O", 0.1502, 0.9192, 0.5079], ["Si", 0.5087, 0.7791, 0.464], ["Ba", 0.9897, 0.2613, 0.4455], ["O", 0.6107, 0.6673, 0.4724], ["Ba", 0.2705, 0.4989, 0.45], ["Ba", 0.2721, 0.9405, 0.9116], ["O", 0.5705, 0.3044, 0.4733], ["O", 0.9937, 0.2538, 0.5456], ["O", 0.376, 0.4493, 0.705], ["Ba", 0.66, 0.4704, 0.8836], ["Si", 0.3761, 0.6156, 0.9344], ["O", 0.7409, 0.4681, 0.4571], ["O", 0.7219, 0.0368, 0.9624], ["O", 0.3755, 0.7202, 0.4697], ["O", 0.2707, 0.5524, 0.9625], ["O", 0.2414, 0.8354, 0.8351], ["O", 0.8003, 0.2711, 0.855], ["O", 0.774, 0.6644, 0.6468], ["O", 0.4927, 0.013, 0.9119], ["Si", 0.8664, 0.5847, 0.9357], ["Ba", 0.3067, 0.6174, 0.6544], ["O", 0.0615, 0.9654, 0.8664], ["Si", 0.1056, 0.973, 0.5476], ["Ba", 0.2646, 0.0564, 0.4518], ["O", 0.4439, 0.5184, 0.9081], ["O", 0.3707, 0.5128, 0.5875], ["O", 0.9568, 0.0098, 0.5468], ["O", 0.6211, 0.6849, 0.8387], ["Si", 0.2235, 0.2326, 0.7185], ["O", 0.0017, 0.7964, 0.8181], ["Si", 0.9799, 0.6585, 0.7997], ["O", 0.0694, 0.563, 0.8196], ["O", 0.9467, 0.9744, 0.7396], ["O", 0.3026, 0.7067, 0.9068], ["Ba", 0.8249, 0.9813, 0.8077], ["O", 0.4969, 0.0109, 0.6268], ["Si", 0.8878, 0.1441, 0.5404], ["O", 0.3769, 0.3788, 0.9954], ["O", 0.1768, 0.2567, 0.496], ["O", 0.8148, 0.6867, 0.9074], ["Ba", 0.6615, 0.0595, 0.4567], ["O", 0.5441, 0.5789, 0.6292], ["O", 0.7019, 0.2693, 0.4145], ["Si", 0.5967, 0.914, 0.6393], ["Ba", 0.7994, 0.8137, 0.7101], ["O", 0.0375, 0.4964, 0.4221], ["O", 0.1625, 0.8577, 0.7382], ["Ba", 0.4294, 0.1907, 0.8204], ["O", 0.1543, 0.1124, 0.7349], ["O", 0.5487, 0.4732, 0.4157], ["O", 0.1932, 0.6954, 0.4122], ["O", 0.8804, 0.3749, 0.3841], ["O", 0.9336, 0.4837, 0.9088], ["O", 0.5951, 0.5704, 0.5577], ["O", 0.7675, 0.6787, 0.4167], ["Si", 0.4857, 0.1587, 0.9138], ["Si", 0.529, 0.4607, 0.7795], ["O", 0.749, 0.5345, 0.9605], ["Ba", 0.3494, 0.1975, 0.621], ["O", 0.5308, 0.407, 0.8205], ["O", 0.7713, 0.0369, 0.878], ["O", 0.843, 0.6663, 0.4873], ["O", 0.536, 0.8761, 0.4985], ["Ba", 0.7038, 0.1999, 0.6358], ["Ba", 0.9945, 0.3686, 0.8536], ["O", 0.0012, 0.6786, 0.7541], ["O", 0.0764, 0.7193, 0.683], ["O", 0.2235, 0.0733, 0.9669], ["Ba", 0.0637, 0.7043, 0.8937], ["Si", 0.6322, 0.3766, 0.4397], ["O", 0.7201, 0.9706, 0.6565], ["O", 0.8772, 0.8694, 0.393], ["O", 0.2229, 0.6149, 0.7305], ["Ba", 0.6563, 0.8549, 0.9205], ["O", 0.4763, 0.697, 0.96], ["Si", 0.7049, 0.1593, 0.8625], ["O", 0.214, 0.2484, 0.6751], ["Ba", 0.993, 0.7272, 0.6168], ["Ba", 0.2315, 0.2993, 0.9419], ["O", 0.3704, 0.2223, 0.732], ["Ba", 0.7026, 0.7729, 0.5356], ["Si", 0.2823, 0.4814, 0.7401], ["O", 0.0184, 0.2383, 0.9577], ["O", 0.1501, 0.5615, 0.6008], ["Si", 0.5222, 0.498, 0.5896], ["O", 0.0346, 0.0166, 0.4213], ["O", 0.5576, 0.3557, 0.5928], ["O", 0.4766, 0.0656, 0.4198], ["O", 0.7817, 0.1711, 0.5702], ["O", 0.3688, 0.3752, 0.3853], ["O", 0.1876, 0.3649, 0.7422], ["O", 0.8724, 0.3767, 0.9952], ["Ba", 0.3237, 0.7705, 0.5357], ["O", 0.5477, 0.8453, 0.4253], ["O", 0.6293, 0.8081, 0.6047], ["Si", 0.4646, 0.3217, 0.7118], ["O", 0.3407, 0.881, 0.3942], ["O", 0.6008, 0.222, 0.8908], ["O", 0.204, 0.2405, 0.4148], ["O", 0.2263, 0.5555, 0.5282], ["O", 0.3631, 0.8834, 0.9874], ["O", 0.2099, 0.3427, 0.5672], ["Si", 0.2296, 0.4945, 0.5684], ["Si", 0.6361, 0.6948, 0.6366], ["O", 0.1328, 0.8744, 0.5799], ["O", 0.18, 0.1064, 0.5565], ["Si", 0.1124, 0.721, 0.7261], ["O", 0.5611, 0.7875, 0.6666], ["O", 0.5212, 0.2766, 0.6742], ["O", 0.6159, 0.5793, 0.7728], ["O", 0.8627, 0.8662, 0.9841], ["O", 0.836, 0.6178, 0.8059], ["O", 0.4856, 0.2217, 0.9557], ["O", 0.7148, 0.8014, 0.7766], ["O", 0.0683, 0.8457, 0.95], ["Si", 0.1426, 0.2431, 0.5387], ["Ba", 0.9424, 0.0415, 0.9303], ["O", 0.3604, 0.198, 0.891], ["Si", 0.7441, 0.6202, 0.4572], ["Si", 0.1123, 0.9008, 0.8294], ["Ba", 0.3836, 0.6487, 0.841], ["O", 0.6364, 0.1193, 0.8239], ["O", 0.8353, 0.1591, 0.4987], ["Si", 0.0882, 0.9865, 0.7499], ["Si", 0.6942, 0.6775, 0.8001], ["Ba", 0.6963, 0.3624, 0.5295], ["O", 0.1058, 0.0013, 0.7952], ["Ba", 0.0247, 0.7747, 0.451], ["O", 0.9735, 0.6439, 0.9622], ["O", 0.3767, 0.4986, 0.7749], ["O", 0.5561, 0.3627, 0.7458]]}, "definitions": "The barrier for holes is the channel's valence edge less the insulator's, and that for electrons is the insulator's conduction edge less the channel's. By our own rule, the glass's valence edge passes over one filled level for every 20 anions, which in oxides usually puts it 0.2 to 0.7 eV under the highest, and with nitrogen can put it further. Its conduction edge passes over up to as many empty levels that are spread over fewer than ten atoms.", "run_times": ["r²SCAN and HSE06 on the channel's crystal in our DFT code (8 atoms): 26 s on 16 vCPUs (Intel Xeon).", "melt, quench and vibrations of the glass with PET-MAD, 6 runs (105 atoms): 1,019 to 1,570 s each on 4 vCPUs (AMD EPYC, Intel Xeon).", "r²SCAN relaxation of the glass in our DFT code, 6 runs (105 atoms): 133 to 418 s each on 16 vCPUs (AMD EPYC).", "levels of the glass in our DFT code, once with HSE06 and twice with dielectric-dependent PBE0, 6 runs (105 atoms): 228 to 705 s each on 16 vCPUs (AMD EPYC, Intel Xeon).", "melt and quench of the insulator on the channel with PET-MAD, 10 runs (219 atoms): 953 to 1,199 s each on 16 vCPUs (AMD EPYC, Intel Xeon).", "r²SCAN relaxation of the stack in our DFT code, 10 runs (219 atoms): 134 to 570 s each on 16 vCPUs (AMD EPYC, Intel Xeon)."]}